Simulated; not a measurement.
{"formula": "Na3ReBr8", "space_group": "C222", "property": "band gap", "method": {"name": "HSE06, without phonons or spin–orbit coupling", "program": "dft", "known_error": "In our tests HSE06 left no gap in two magnets that are measured to have one of about 1 eV or more."}, "notes": ["The calculation keeps the crystal's symmetry, so it could miss a gap that needs orbitals or charges to order, or atoms to pair.", "Spin–orbit coupling, which is left out, can open a gap in a partly filled 4d or 5d shell.", "The remaining notes are on the crystal's structure and ground state.", "Without a U, r²SCAN+rVV10 can turn an insulating oxide or halide with moments into a metal.", "The magnetic orders were compared without spin–orbit coupling, which is strong on Re, and can change which is lowest.", "r²SCAN+rVV10 can give a metal moments that are too large, or that the real one lacks, and can choose the wrong order."], "values": {"band_gap_eV": 0.0}, "structure": {"cell": {"a": 7.322, "b": 11.208, "c": 8.655}, "sites": [["Na", "2a", 0, 0, 0], ["Na", "4k", 0.25, 0.25, 0.7564], ["Re", "2d", 0, 0, 0.5], ["Br", "4g", 0, 0.2558, 0], ["Br", "4h", 0, 0.2231, 0.5], ["Br", "8l", 0.2425, -0.005, 0.7051]], "relaxed_in": "r²SCAN+rVV10", "starting_structure": "a calculated one from the Alexandria database"}, "ground_state": {"method": "r²SCAN+rVV10", "program": "dft", "energy_above_hull_meV_per_atom": 80, "band_gap_eV": 0.0, "band_gap_with_spin_orbit_eV": 0.0, "magnetic_order": "ferromagnetic"}, "notes_on_the_results": {"notes": ["Neither spin has a gap at the Fermi level in HSE06.", "The remaining notes are on the crystal's structure and ground state.", "The ground state's Fermi level lies about 0.4 eV below a gap of about 1.0 eV, with 1 hole between them for every 12 atoms."]}, "run_times": {"this_property": ["HSE06 single point with band energies (12 atoms, 48 k-points, bands at 10 k-points, spin-polarised): 2.1 min on 16 vCPUs (Intel Xeon).", "HSE06 single point with band energies (12 atoms, 48 k-points, bands at 10 k-points, spin-polarised): 71 s on 32 vCPUs (Intel Xeon).", "PBEsol+U single point, 6 runs (12 atoms, 8 k-points, spin-polarised): 12 to 19 s each on 4 vCPUs (Intel Xeon), summing to 85 s.", "PBEsol+U search for the lowest filling of the orbitals (12 atoms, 8 k-points, spin-polarised, light settings): 10 s on 4 vCPUs (Intel Xeon).", "Together these used 78 vCPU-minutes."]}}